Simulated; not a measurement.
{"formula": "ZrIr", "space_group": "Pm-3m", "property": "surface energy and work function", "of": {"face": "(1 0 0)", "termination": "half a plane of Ir, with Zr at 1.65 Å beneath it as cut"}, "method": {"name": "r²SCAN on a slab", "program": "dft", "known_error": "In our r²SCAN tests, work functions were 0.2 eV too low on average and up to 0.7 (37 faces of 16 crystals), and five elements' mean surface energies within 21% of measurement; compounds' are untested."}, "notes": ["The surface stress is rough: in our test on one face of a metal, it went from 0.8 to 1.9 N/m with the mesh and the thickness.", "The cut leaves half of one plane on each side, and a face that ends in a whole plane can have very different values.", "The cut breaks 36.9 Zr–Ir (2.85 Å), 27.7 Ir–Ir (3.29 Å) and 9.2 Zr–Zr (3.29 Å) bonds per nm², for the two new faces together.", "The slab is bare and stoichiometric. A learned potential (PET-OMat) chose its cut and starting positions, from which r²SCAN relaxed it, with its middle held. A reconstruction may have been missed, and no other thickness was tried.", "The values leave out spin–orbit coupling.", "The remaining notes are on the crystal's structure and ground state.", "A real form can lie above another if it is made at high pressure or temperature. DFT can also misrank two forms, as r²SCAN puts rutile above anatase, and hcp Co above bcc."], "caution": "Some of these results are doubtful; see the notes after them.", "values": {"surface_energy_J_per_m2": 1.86, "work_function_eV": 4.35, "tensile_surface_stress_averaged_over_directions_N_per_m": 1.7, "outer_atoms_move_out_from_slab_middle_A": {"Ir": -0.28}}, "structure": {"cell": {"a": 3.293}, "sites": [["Zr", "1a", 0, 0, 0], ["Ir", "1b", 0.5, 0.5, 0.5]], "relaxed_in": "r²SCAN", "starting_structure": "a calculated one from the Materials Project", "slab": {"atoms": 20, "thickness_A": 16.5, "surface_cell": {"a": 4.66, "b": 4.66, "gamma": 90.0}}}, "ground_state": {"method": "r²SCAN", "program": "dft", "energy_above_hull_meV_per_atom": 129, "magnetic_order": "none"}, "notes_on_the_results": {"notes": ["Relaxed in a learned potential, the crystal itself gains a little by distorting, which may have lowered this surface energy by up to 0.09 J/m².", "The remaining notes are on the crystal's structure and ground state.", "The crystal lies 129 meV per atom above another structure of this formula, one from the Materials Project in space group Cmcm."]}, "run_times": {"this_property": ["The learned potential PET-OMat, first guess at the structure, which DFT may not use (2 atoms): 12 s on 4 vCPUs (AMD EPYC).", "The learned potential PET-OMat, screening and relaxations of candidate slabs, 3 runs (at most 112 atoms): from 27 s (1 face) to 69 s (7 faces) on 16 vCPUs (AMD EPYC), summing to 2.0 min.", "r²SCAN relaxation in a fixed cell, 4 runs (cell with vacuum): from 17 s (20 atoms, 64 k-points, 5 steps) to 58 s (32 atoms, 40 k-points, 7 steps) on 16 vCPUs (AMD EPYC), summing to 2.5 min.", "r²SCAN single point, 4 runs (cell with vacuum): from 17 s (14 atoms, 204 k-points) to 59 s (32 atoms, 84 k-points) on 16 vCPUs (AMD EPYC), summing to 2.4 min.", "r²SCAN single point, 3 runs: from 15 s (4 atoms, 2,880 k-points) to 49 s (4 atoms, 2,940 k-points) on 4 vCPUs (AMD EPYC), summing to 90 s.", "Together these used 1.9 vCPU-hours.", "These runs were for 4 cuts of its faces together."]}}